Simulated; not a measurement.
{"material": "amorphous SiO₂/largely crystalline HfO₂ with an oxide layer of 75% Zr and 25% Ge", "family": "dipole layers between amorphous silica and largely crystalline hafnia", "design": {"dopant": "Zr", "codopant": "Ge", "share": 25}, "added_cations_1e14_per_cm2": {"Ge": 1.81, "Zr": 5.44}, "method": "Learned potentials made this structure. NEP89 quenched the two films, and PET-MAD relaxed them, and then, with every mass set to 25 u, melted the middle of the stack at 5000 K, held it at 3200 K for 4.5 ps, cooled it to 1400 K in 9 ps and then to 100 K, and relaxed it. r²SCAN at 500 eV (PAW, Γ point, dipole correction) then relaxed it for up to 12 steps, towards 0.12 eV/Å. Atoms tagged 0 stayed where the potentials put them, and those tagged 2 moved as one body. The undoped stacks' and crystalline oxides' values were calculated beforehand in the DFT code, with the same PAW files. A threshold shift is the vacuum step of a blank, which is the same stack with a layer of HfO₂, less this stack's.", "check_against_measurements": "This method missed its check: for six elements, differences between mean shifts were 0.32 V off, where 0.25 was allowed and predicting no change gives 0.44. That supports a large change's direction, and not its size. The other quantities are unchecked. No measured shift was compared for Ge. No measured shift was compared for Zr.", "limits": "There is no silicon channel, gate metal or fixed charge, and the layer was put at the interface by hand. The potentials have no explicit long-range electrostatics. PET-MAD's energies favour large dipoles more than r²SCAN's do, so it probably exaggerates differences between layers. The slab's free faces can set its gap. The melt's height is fixed by an assumed volume for each oxide, which the added thickness mostly repeats.", "note": "This is one small glass. Its step scatters from glass to glass by 0.6 to 1.2 V, depending on the layer, so only the mean of many is a prediction. A state's shares are as the DFT code divides it among the atoms, and another division would give other shares.", "zero_of_the_shifts": "The blank only adds HfO₂ to HfO₂, which should shift nothing, yet its vacuum step lies 0.26 ± 0.05 V from that of the stack with no layer, for an unknown cause. So the zero of these shifts is unsure by about that much, and those from the blank were mostly more negative than the measured ones. This layer's mean shift is negative from the blank and positive from the stack with no layer, so the calculation doesn't show which way it moves a threshold.", "threshold_shift_of_all_cells_V": {"mean": -0.097, "standard_error": 0.07, "cells": 127, "mean_from_the_stack_with_no_layer": 0.168}, "r2SCAN": {"vacuum_step_hafnia_less_silica_eV": -0.737, "slab_gap_eV": 4.099, "highest_filled_state_shares": {"O": 0.94, "Si": 0.0, "Hf": 0.03, "Ge": 0.0, "Zr": 0.02}, "lowest_empty_state_shares": {"O": 0.35, "Si": 0.0, "Hf": 0.16, "Ge": 0.01, "Zr": 0.47}, "threshold_shift_V": -0.856, "largest_force_left_eV_per_angstrom": 0.073, "dopants": {"Ge": {"effective_coordination_number": 3.97, "oxygen_bond_angstrom": 1.75, "share_of_its_oxygens_on_Si": 0.5, "share_of_its_oxygens_on_Hf": 0.25}, "Zr": {"effective_coordination_number": 5.29, "oxygen_bond_angstrom": 2.087, "share_of_its_oxygens_on_Si": 0.0, "share_of_its_oxygens_on_Hf": 0.7}}, "Si_O_Si_bridges": 46, "oxygens_on_one_Si": 4, "O_O_bonds": 0}, "structure_from_the_learned_potentials": {"cell_angstrom": [10.5, 10.5, 29.0], "elements": "O O O Si O O Si O O Si Si Si O O Si Si O Si O Si O Si Si Si O O Si O Si O O O Si Si O O Si O O Si O O Si O O O O O O O O O O Si O Si Si O O Si O O O O O O O O Si O O O O O O O Hf Hf Hf Hf Hf Hf O Hf O Hf O O O O Hf O Hf O O O Hf O O Hf O O O O O O Hf Hf O O O O Hf Hf O O O O O O O O O O Hf O O O O O Hf Hf Hf Hf O Hf O Hf O O O O O Hf O Ge O O O O O Zr Zr O O O O O Zr Zr O O O Zr Ge O Zr O", "tags": "100100001000001110111101111100100010100001000010111100110001100001110101211222212111111212221122221122111111212121212111212221212211222212121221111111111111111111111111", "positions_angstrom": [[1.53, 10.297, 12.496], [1.394, 6.51, 7.323], [8.62, 4.161, 5.065], [0.437, 6.547, 10.882], [8.257, 10.079, 8.605], [5.277, 7.773, 5.537], [3.845, 8.242, 6.105], [9.301, 0.424, 6.504], [5.197, 8.229, 10.108], [4.896, 7.31, 8.816], [1.675, 0.043, 8.691], [8.517, 4.153, 8.193], [9.757, 8.275, 7.237], [2.667, 0.768, 7.654], [8.551, 10.106, 10.203], [7.124, 2.328, 10.908], [5.771, 2.37, 11.843], [6.628, 7.547, 6.391], [4.203, 5.947, 9.439], [2.839, 0.143, 11.626], [4.066, 2.198, 9.828], [8.09, 9.237, 12.836], [4.367, 3.67, 6.108], [4.66, 8.155, 11.643], [10.163, 9.954, 10.509], [9.788, 5.615, 11.549], [8.353, 4.973, 11.165], [0.698, 7.874, 11.796], [2.022, 5.938, 5.94], [6.277, 7.185, 7.958], [7.882, 8.992, 11.207], [3.202, 4.806, 5.974], [3.911, 0.792, 6.643], [8.727, 9.536, 7.154], [6.538, 2.633, 9.411], [3.847, 7.892, 7.709], [0.258, 9.428, 11.951], [3.892, 2.138, 5.685], [4.679, 3.568, 7.697], [0.535, 7.675, 8.043], [0.061, 2.708, 6.234], [8.175, 3.397, 11.51], [7.195, 4.681, 5.736], [7.486, 8.92, 6.323], [1.434, 8.998, 8.287], [0.747, 5.16, 5.223], [0.542, 6.063, 14.838], [3.81, 9.864, 5.862], [10.467, 7.079, 9.433], [7.944, 0.966, 10.815], [8.172, 7.817, 13.631], [3.244, 1.663, 12.187], [7.202, 4.192, 7.274], [10.064, 4.243, 5.885], [7.159, 5.728, 11.97], [3.364, 5.648, 10.815], [5.148, 2.332, 8.626], [7.341, 6.294, 5.674], [0.371, 0.977, 8.49], [4.255, 2.69, 11.353], [2.383, 0.118, 10.113], [2.702, 7.331, 5.351], [9.688, 4.899, 7.336], [8.979, 2.593, 8.31], [5.714, 4.137, 5.258], [1.759, 5.628, 10.659], [3.845, 4.24, 11.49], [8.239, 4.992, 9.544], [9.943, 1.676, 7.358], [3.646, 6.904, 11.793], [5.21, 1.019, 7.639], [4.009, 9.604, 11.892], [9.992, 0.863, 23.935], [5.93, 7.212, 19.88], [10.432, 8.712, 16.887], [1.243, 3.256, 21.919], [2.995, 4.674, 22.4], [1.243, 2.011, 23.507], [8.249, 7.256, 23.51], [1.137, 5.404, 19.268], [6.495, 4.675, 22.399], [8.288, 0.365, 19.68], [6.216, 5.993, 14.846], [8.226, 7.244, 19.888], [9.613, 1.948, 19.996], [2.666, 1.536, 14.524], [6.464, 10.002, 20.362], [8.254, 8.505, 21.927], [0.733, 5.281, 17.248], [1.244, 5.784, 22.12], [9.996, 9.92, 22.413], [1.246, 8.506, 21.926], [1.182, 1.892, 19.911], [8.263, 6.971, 16.371], [9.999, 8.552, 23.889], [2.994, 8.554, 23.883], [8.244, 2.009, 23.505], [2.992, 3.306, 23.875], [4.855, 0.652, 18.543], [8.32, 3.62, 19.733], [9.993, 3.305, 23.88], [4.744, 0.536, 22.116], [10.241, 7.181, 19.853], [6.433, 3.353, 16.276], [10.374, 2.246, 16.372], [10.01, 4.637, 20.33], [4.875, 9.014, 19.57], [4.993, 5.444, 19.401], [4.746, 5.788, 22.112], [1.128, 0.212, 18.593], [6.492, 3.305, 23.871], [3.082, 5.314, 20.12], [2.992, 9.922, 22.409], [5.052, 2.148, 17.065], [2.999, 6.111, 23.928], [7.01, 1.975, 19.869], [8.246, 0.532, 22.12], [9.942, 9.815, 20.366], [6.278, 8.801, 15.575], [3.031, 1.595, 20.526], [2.994, 0.866, 23.931], [8.38, 3.38, 17.776], [1.242, 0.534, 22.122], [4.742, 3.262, 21.916], [6.494, 9.923, 22.408], [4.763, 3.356, 18.715], [6.496, 6.112, 23.927], [6.477, 4.526, 20.368], [8.25, 3.256, 21.918], [8.247, 5.785, 22.116], [0.253, 0.306, 16.705], [4.914, 1.924, 20.112], [4.743, 2.011, 23.501], [4.747, 7.258, 23.506], [9.995, 6.11, 23.932], [9.996, 4.671, 22.404], [1.455, 3.097, 14.224], [1.246, 7.257, 23.511], [8.634, 0.605, 17.771], [6.497, 8.554, 23.88], [2.995, 9.328, 20.252], [4.745, 8.51, 21.924], [6.492, 0.865, 23.929], [1.112, 8.791, 19.637], [8.014, 8.763, 18.656], [5.928, 10.326, 14.735], [1.835, 7.301, 18.457], [1.49, 3.451, 18.906], [8.792, 4.04, 15.3], [3.446, 2.413, 16.066], [4.635, 8.376, 17.769], [0.316, 4.166, 15.435], [7.528, 5.119, 16.719], [6.454, 0.911, 16.025], [8.046, 5.654, 18.732], [1.663, 0.155, 15.398], [5.499, 5.741, 17.44], [5.706, 7.94, 12.834], [1.185, 7.103, 16.367], [8.28, 2.079, 16.201], [7.053, 10.357, 13.385], [9.021, 0.044, 15.515], [3.066, 7.203, 15.688], [4.928, 7.269, 16.186], [6.844, 6.701, 13.403], [4.342, 0.324, 14.364], [8.305, 8.913, 16.622], [9.614, 9.76, 13.011]]}, "structure_after_r2SCAN": {"cell_angstrom": [10.5, 10.5, 29.0], "elements": "O O O Si O O Si O O Si Si Si O O Si Si O Si O Si O Si Si Si O O Si O Si O O O Si Si O O Si O O Si O O Si O O O O O O O O O O Si O Si Si O O Si O O O O O O O O Si O O O O O O O Hf Hf Hf Hf Hf Hf O Hf O Hf O O O O Hf O Hf O O O Hf O O Hf O O O O O O Hf Hf O O O O Hf Hf O O O O O O O O O O Hf O O O O O Hf Hf Hf Hf O Hf O Hf O O O O O Hf O Ge O O O O O Zr Zr O O O O O Zr Zr O O O Zr Ge O Zr O", "tags": "100100001000001110111101111100100010100001000010111100110001100001110101211222212111111212221122221122111111212121212111212221212211222212121221111111111111111111111111", "positions_angstrom": [[1.525, 10.272, 12.511], [1.394, 6.51, 7.323], [8.62, 4.161, 5.065], [0.435, 6.526, 10.868], [8.257, 10.079, 8.605], [5.277, 7.773, 5.537], [3.845, 8.242, 6.105], [9.301, 0.424, 6.504], [5.194, 8.228, 10.104], [4.896, 7.31, 8.816], [1.675, 0.043, 8.691], [8.517, 4.153, 8.193], [9.757, 8.275, 7.237], [2.667, 0.768, 7.654], [8.536, 10.079, 10.216], [7.117, 2.31, 10.906], [5.767, 2.367, 11.84], [6.628, 7.547, 6.391], [4.208, 5.938, 9.422], [2.829, 0.132, 11.632], [4.067, 2.18, 9.823], [8.083, 9.148, 12.85], [4.367, 3.67, 6.108], [4.649, 8.136, 11.638], [10.15, 9.948, 10.53], [9.786, 5.596, 11.53], [8.348, 4.953, 11.161], [0.711, 7.849, 11.781], [2.022, 5.938, 5.94], [6.277, 7.185, 7.958], [7.888, 8.944, 11.209], [3.202, 4.806, 5.974], [3.911, 0.792, 6.643], [8.727, 9.536, 7.154], [6.54, 2.628, 9.405], [3.847, 7.892, 7.709], [0.253, 9.397, 11.96], [3.892, 2.138, 5.685], [4.679, 3.568, 7.697], [0.535, 7.675, 8.043], [0.061, 2.708, 6.234], [8.191, 3.368, 11.484], [7.195, 4.681, 5.736], [7.486, 8.92, 6.323], [1.434, 8.998, 8.287], [0.747, 5.16, 5.223], [0.534, 5.873, 14.933], [3.81, 9.864, 5.862], [10.462, 7.074, 9.424], [7.9, 0.927, 10.824], [8.147, 7.718, 13.624], [3.25, 1.638, 12.191], [7.202, 4.192, 7.274], [10.064, 4.243, 5.885], [7.145, 5.684, 11.965], [3.358, 5.63, 10.792], [5.148, 2.332, 8.626], [7.341, 6.294, 5.674], [0.371, 0.977, 8.49], [4.248, 2.67, 11.354], [2.36, 0.117, 10.122], [2.702, 7.331, 5.351], [9.688, 4.899, 7.336], [8.979, 2.593, 8.31], [5.714, 4.137, 5.258], [1.753, 5.608, 10.618], [3.833, 4.222, 11.467], [8.229, 4.987, 9.539], [9.943, 1.676, 7.358], [3.626, 6.892, 11.76], [5.21, 1.019, 7.639], [3.994, 9.583, 11.871], [9.987, 0.674, 24.028], [5.921, 7.026, 19.962], [10.378, 8.537, 16.902], [1.238, 3.068, 22.012], [2.99, 4.485, 22.494], [1.238, 1.822, 23.6], [8.244, 7.067, 23.603], [1.124, 5.239, 19.356], [6.49, 4.486, 22.493], [8.282, 0.178, 19.764], [6.144, 5.872, 14.821], [8.223, 7.071, 19.985], [9.602, 1.756, 20.082], [2.652, 1.373, 14.593], [6.466, 9.799, 20.448], [8.249, 8.316, 22.021], [0.715, 5.12, 17.342], [1.24, 5.595, 22.213], [9.991, 9.731, 22.506], [1.241, 8.317, 22.02], [1.175, 1.732, 20.014], [8.144, 6.825, 16.448], [9.994, 8.363, 23.983], [2.989, 8.365, 23.976], [8.239, 1.82, 23.598], [2.987, 3.118, 23.968], [4.861, 0.501, 18.622], [8.312, 3.435, 19.833], [9.988, 3.116, 23.974], [4.738, 0.347, 22.21], [10.234, 6.997, 19.954], [6.427, 3.187, 16.365], [10.357, 2.068, 16.487], [10.008, 4.449, 20.421], [4.881, 8.825, 19.664], [4.993, 5.258, 19.475], [4.741, 5.599, 22.205], [1.105, 0.03, 18.686], [6.487, 3.116, 23.964], [3.078, 5.162, 20.19], [2.987, 9.733, 22.502], [5.041, 1.986, 17.142], [2.994, 5.922, 24.022], [7.002, 1.781, 19.976], [8.241, 0.343, 22.214], [9.927, 9.624, 20.46], [6.247, 8.659, 15.593], [3.023, 1.405, 20.619], [2.989, 0.677, 24.024], [8.35, 3.192, 17.882], [1.237, 0.345, 22.215], [4.736, 3.073, 22.01], [6.489, 9.734, 22.502], [4.749, 3.191, 18.794], [6.491, 5.923, 24.021], [6.462, 4.341, 20.454], [8.245, 3.068, 22.012], [8.242, 5.596, 22.21], [0.244, 0.128, 16.788], [4.902, 1.765, 20.192], [4.738, 1.823, 23.594], [4.742, 7.069, 23.6], [9.99, 5.921, 24.026], [9.991, 4.483, 22.498], [1.421, 2.907, 14.302], [1.241, 7.068, 23.604], [8.618, 0.402, 17.849], [6.492, 8.365, 23.974], [2.996, 9.147, 20.34], [4.74, 8.321, 22.018], [6.487, 0.676, 24.022], [1.112, 8.625, 19.743], [8.008, 8.567, 18.731], [5.91, 10.186, 14.764], [1.806, 7.152, 18.533], [1.482, 3.283, 19.001], [8.787, 3.878, 15.414], [3.457, 2.254, 16.113], [4.674, 8.214, 17.848], [0.31, 3.984, 15.541], [7.521, 4.937, 16.837], [6.418, 0.747, 16.078], [8.047, 5.477, 18.835], [1.67, -0.005, 15.492], [5.505, 5.573, 17.512], [5.694, 7.89, 12.821], [1.177, 6.939, 16.448], [8.271, 1.909, 16.281], [7.042, 10.253, 13.419], [8.999, -0.094, 15.581], [3.066, 7.006, 15.805], [4.937, 7.104, 16.262], [6.794, 6.623, 13.421], [4.334, 0.19, 14.353], [8.268, 8.77, 16.698], [9.608, 9.672, 13.035]]}, "run_times": ["melt and quench of 2 cells with the learned potential PET-MAD, 64 runs (168 atoms): 2,061 to 4,903 s each on 4 vCPUs (AMD EPYC, Intel Xeon).", "r²SCAN relaxation, 128 runs (168 atoms): 101 to 600 s each on 16 vCPUs (AMD EPYC, Intel Xeon).", "HSE06 single point, 4 runs (168 atoms): 434 to 776 s each on 16 vCPUs (AMD EPYC, Intel Xeon)."]}